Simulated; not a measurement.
{"series": "Responses to fields and strains: Fluorite oxides with 4 Lu on cation sites and 4 Ta on cation sites, in a cell of 32 formula units, stress-free", "what_changes": "the host", "about": "These values are gathered from the members' own records, and the series may have further members that aren't given here. A pair of members is compared in the methods that have both. The methods disagree on it if two put it in opposite orders, each by more than any stated margin, and it's otherwise too close to tell if one is within that margin. Signs are counted likewise. A percentage is null where the mean size is within the margin. Agreement between methods doesn't show that they're right.", "quantities": [{"quantity": "the polar phase's mean static permittivity", "methods_and_checks": ["DFT, for one domain at 0 K, from structures that the learned potential PET-MAD proposed. Each functional has its own relaxations. Against measurements, the static permittivity of stress-free cells in r²SCAN+rVV10 had errors of −31 to +145% (8 values) in HfO2 and its alloys and −11 to +27% (6 values) in ZrO2 and its alloys."], "members": [{"member": "Hf0.5Zr0.5O2", "r²SCAN+rVV10": 23.4, "r²SCAN": 24.3, "PBEsol": 24.8, "LDA": 23.1, "HSE06": 23.5}, {"member": "HfO2", "r²SCAN+rVV10": 21.9, "r²SCAN": 22.7, "PBEsol": 23.3, "LDA": 21.9, "HSE06": 22.0}, {"member": "ZrO2", "r²SCAN+rVV10": 25.1, "r²SCAN": 26.2, "PBEsol": 26.5, "LDA": 24.5, "HSE06": 25.3}], "agreement": {"margin": 0.2, "all methods": {"on_each_member's_sign": {"agree": 3, "disagree": 0}, "on_each_pair's_order": {"agree": 3, "disagree": 0}}, "r²SCAN against r²SCAN+rVV10": {"on_each_member's_sign": {"agree": 3, "disagree": 0}, "on_each_pair's_order": {"agree": 3, "disagree": 0}, "mean_difference": 0.933, "mean_absolute_difference_as_percent_of_the_mean_size": 4.0, "mean_absolute_difference_in_changes_between_members_as_percent_of_their_mean_size": 9.4}, "PBEsol against r²SCAN+rVV10": {"on_each_member's_sign": {"agree": 3, "disagree": 0}, "on_each_pair's_order": {"agree": 3, "disagree": 0}, "mean_difference": 1.4, "mean_absolute_difference_as_percent_of_the_mean_size": 6.0, "mean_absolute_difference_in_changes_between_members_as_percent_of_their_mean_size": 0.0}, "LDA against r²SCAN+rVV10": {"on_each_member's_sign": {"agree": 3, "disagree": 0}, "on_each_pair's_order": {"agree": 3, "disagree": 0}, "mean_difference": -0.3, "mean_absolute_difference_as_percent_of_the_mean_size": 1.3, "mean_absolute_difference_in_changes_between_members_as_percent_of_their_mean_size": 18.8}, "HSE06 against r²SCAN+rVV10": {"on_each_member's_sign": {"agree": 3, "disagree": 0}, "on_each_pair's_order": {"agree": 3, "disagree": 0}, "mean_difference": 0.133, "mean_absolute_difference_as_percent_of_the_mean_size": 0.6, "mean_absolute_difference_in_changes_between_members_as_percent_of_their_mean_size": 3.1}}}, {"quantity": "the polar phase's e33, in C/m²", "methods_and_checks": ["DFT, for one domain at 0 K, from structures that the learned potential PET-MAD proposed. Each functional has its own relaxations. Signs are for an axis along the polarisation, as counted from the fluorite structure. This quantity wasn't checked against measurements in HfO2 or ZrO2."], "members": [{"member": "Hf0.5Zr0.5O2", "r²SCAN+rVV10": -1.54, "r²SCAN": -1.43, "PBEsol": -1.43, "LDA": -1.59, "HSE06": -1.42}, {"member": "HfO2", "r²SCAN+rVV10": -1.42, "r²SCAN": -1.32, "PBEsol": -1.34, "LDA": -1.47, "HSE06": -1.36}, {"member": "ZrO2", "r²SCAN+rVV10": -1.67, "r²SCAN": -1.57, "PBEsol": -1.53, "LDA": -1.72, "HSE06": -1.52}], "agreement": {"margin": 0.015, "all methods": {"on_each_member's_sign": {"agree": 3, "disagree": 0}, "on_each_pair's_order": {"agree": 3, "disagree": 0}}, "r²SCAN against r²SCAN+rVV10": {"on_each_member's_sign": {"agree": 3, "disagree": 0}, "on_each_pair's_order": {"agree": 3, "disagree": 0}, "mean_difference": 0.103, "mean_absolute_difference_as_percent_of_the_mean_size": 6.7, "mean_absolute_difference_in_changes_between_members_as_percent_of_their_mean_size": 4.0}, "PBEsol against r²SCAN+rVV10": {"on_each_member's_sign": {"agree": 3, "disagree": 0}, "on_each_pair's_order": {"agree": 3, "disagree": 0}, "mean_difference": 0.11, "mean_absolute_difference_as_percent_of_the_mean_size": 7.1, "mean_absolute_difference_in_changes_between_members_as_percent_of_their_mean_size": 24.0}, "LDA against r²SCAN+rVV10": {"on_each_member's_sign": {"agree": 3, "disagree": 0}, "on_each_pair's_order": {"agree": 3, "disagree": 0}, "mean_difference": -0.05, "mean_absolute_difference_as_percent_of_the_mean_size": 3.2, "mean_absolute_difference_in_changes_between_members_as_percent_of_their_mean_size": 0.0}, "HSE06 against r²SCAN+rVV10": {"on_each_member's_sign": {"agree": 3, "disagree": 0}, "on_each_pair's_order": {"agree": 3, "disagree": 0}, "mean_difference": 0.11, "mean_absolute_difference_as_percent_of_the_mean_size": 7.1, "mean_absolute_difference_in_changes_between_members_as_percent_of_their_mean_size": 36.0}}}, {"quantity": "the polar phase's d33 with its plane clamped, in pm/V", "methods_and_checks": ["DFT, for one domain at 0 K, from structures that the learned potential PET-MAD proposed. Each functional has its own relaxations. Signs are for an axis along the polarisation, as counted from the fluorite structure. This quantity wasn't checked against measurements in HfO2 or ZrO2."], "members": [{"member": "Hf0.5Zr0.5O2", "r²SCAN+rVV10": -4.11, "r²SCAN": -3.82, "PBEsol": -3.97, "LDA": -4.26, "HSE06": -3.7}, {"member": "HfO2", "r²SCAN+rVV10": -3.67, "r²SCAN": -3.41, "PBEsol": -3.61, "LDA": -3.81, "HSE06": -3.45}, {"member": "ZrO2", "r²SCAN+rVV10": -4.64, "r²SCAN": -4.32, "PBEsol": -4.38, "LDA": -4.76, "HSE06": -4.06}], "agreement": {"margin": 0.05, "all methods": {"on_each_member's_sign": {"agree": 3, "disagree": 0}, "on_each_pair's_order": {"agree": 3, "disagree": 0}}, "r²SCAN against r²SCAN+rVV10": {"on_each_member's_sign": {"agree": 3, "disagree": 0}, "on_each_pair's_order": {"agree": 3, "disagree": 0}, "mean_difference": 0.29, "mean_absolute_difference_as_percent_of_the_mean_size": 7.0, "mean_absolute_difference_in_changes_between_members_as_percent_of_their_mean_size": 6.2}, "PBEsol against r²SCAN+rVV10": {"on_each_member's_sign": {"agree": 3, "disagree": 0}, "on_each_pair's_order": {"agree": 3, "disagree": 0}, "mean_difference": 0.153, "mean_absolute_difference_as_percent_of_the_mean_size": 3.7, "mean_absolute_difference_in_changes_between_members_as_percent_of_their_mean_size": 20.6}, "LDA against r²SCAN+rVV10": {"on_each_member's_sign": {"agree": 3, "disagree": 0}, "on_each_pair's_order": {"agree": 3, "disagree": 0}, "mean_difference": -0.137, "mean_absolute_difference_as_percent_of_the_mean_size": 3.3, "mean_absolute_difference_in_changes_between_members_as_percent_of_their_mean_size": 3.1}, "HSE06 against r²SCAN+rVV10": {"on_each_member's_sign": {"agree": 3, "disagree": 0}, "on_each_pair's_order": {"agree": 3, "disagree": 0}, "mean_difference": 0.403, "mean_absolute_difference_as_percent_of_the_mean_size": 9.7, "mean_absolute_difference_in_changes_between_members_as_percent_of_their_mean_size": 37.1}}}, {"quantity": "the tetragonal phase's mean static permittivity", "methods_and_checks": ["DFT, for one domain at 0 K, from structures that the learned potential PET-MAD proposed. Each functional has its own relaxations. Against measurements, the static permittivity of stress-free cells in r²SCAN+rVV10 had errors of −31 to +145% (8 values) in HfO2 and its alloys and −11 to +27% (6 values) in ZrO2 and its alloys."], "members": [{"member": "Hf0.5Zr0.5O2", "r²SCAN+rVV10": 38.9, "r²SCAN": 46.5, "PBEsol": 40.8, "LDA": 35.7, "HSE06": 42.4}, {"member": "HfO2", "note": "In r²SCAN+rVV10, r²SCAN, PBEsol and HSE06 the tetragonal cell has distorted with the cell's own period, and only 75 to 79% of the Hf and Zr that could have eight bonds keep them. That can halve its permittivity.", "r²SCAN+rVV10": 40.5, "r²SCAN": 53.8, "PBEsol": 43.1, "LDA": 36.6, "HSE06": 46.1}, {"member": "ZrO2", "r²SCAN+rVV10": 36.4, "r²SCAN": 39.6, "PBEsol": 38.8, "LDA": 35.7, "HSE06": 38.4}], "agreement": {"margin": 0.4, "all methods": {"on_each_member's_sign": {"agree": 3, "disagree": 0}, "on_each_pair's_order": {"agree": 2, "disagree": 0, "too_close_to_tell": 1}}, "r²SCAN against r²SCAN+rVV10": {"on_each_member's_sign": {"agree": 3, "disagree": 0}, "on_each_pair's_order": {"agree": 3, "disagree": 0}, "mean_difference": 8.03, "mean_absolute_difference_as_percent_of_the_mean_size": 20.8, "mean_absolute_difference_in_changes_between_members_as_percent_of_their_mean_size": 246.3}, "PBEsol against r²SCAN+rVV10": {"on_each_member's_sign": {"agree": 3, "disagree": 0}, "on_each_pair's_order": {"agree": 3, "disagree": 0}, "mean_difference": 2.3, "mean_absolute_difference_as_percent_of_the_mean_size": 6.0, "mean_absolute_difference_in_changes_between_members_as_percent_of_their_mean_size": 17.1}, "LDA against r²SCAN+rVV10": {"on_each_member's_sign": {"agree": 3, "disagree": 0}, "on_each_pair's_order": {"agree": 2, "disagree": 0, "too_close_to_tell": 1}, "mean_difference": -2.6, "mean_absolute_difference_as_percent_of_the_mean_size": 6.7, "mean_absolute_difference_in_changes_between_members_as_percent_of_their_mean_size": 78.0}, "HSE06 against r²SCAN+rVV10": {"on_each_member's_sign": {"agree": 3, "disagree": 0}, "on_each_pair's_order": {"agree": 3, "disagree": 0}, "mean_difference": 3.7, "mean_absolute_difference_as_percent_of_the_mean_size": 9.6, "mean_absolute_difference_in_changes_between_members_as_percent_of_their_mean_size": 87.8}}}, {"quantity": "the monoclinic phase's mean static permittivity", "methods_and_checks": ["DFT, for one domain at 0 K, from structures that the learned potential PET-MAD proposed. Each functional has its own relaxations. Against measurements, the static permittivity of stress-free cells in r²SCAN+rVV10 had errors of −31 to +145% (8 values) in HfO2 and its alloys and −11 to +27% (6 values) in ZrO2 and its alloys."], "members": [{"member": "Hf0.5Zr0.5O2", "r²SCAN+rVV10": 19.1, "r²SCAN": 19.4, "PBEsol": 19.9, "LDA": 18.9, "HSE06": 18.7}, {"member": "HfO2", "r²SCAN+rVV10": 18.1, "r²SCAN": 18.5, "PBEsol": 19.1, "LDA": 18.2, "HSE06": 17.8}, {"member": "ZrO2", "r²SCAN+rVV10": 20.1, "r²SCAN": 20.4, "PBEsol": 20.9, "LDA": 19.8, "HSE06": 19.6}], "agreement": {"margin": 0.2, "all methods": {"on_each_member's_sign": {"agree": 3, "disagree": 0}, "on_each_pair's_order": {"agree": 3, "disagree": 0}}, "r²SCAN against r²SCAN+rVV10": {"on_each_member's_sign": {"agree": 3, "disagree": 0}, "on_each_pair's_order": {"agree": 3, "disagree": 0}, "mean_difference": 0.333, "mean_absolute_difference_as_percent_of_the_mean_size": 1.7, "mean_absolute_difference_in_changes_between_members_as_percent_of_their_mean_size": 5.0}, "PBEsol against r²SCAN+rVV10": {"on_each_member's_sign": {"agree": 3, "disagree": 0}, "on_each_pair's_order": {"agree": 3, "disagree": 0}, "mean_difference": 0.867, "mean_absolute_difference_as_percent_of_the_mean_size": 4.5, "mean_absolute_difference_in_changes_between_members_as_percent_of_their_mean_size": 10.0}, "LDA against r²SCAN+rVV10": {"on_each_member's_sign": {"agree": 3, "disagree": 0}, "on_each_pair's_order": {"agree": 3, "disagree": 0}, "mean_difference": -0.133, "mean_absolute_difference_as_percent_of_the_mean_size": 1.0, "mean_absolute_difference_in_changes_between_members_as_percent_of_their_mean_size": 20.0}, "HSE06 against r²SCAN+rVV10": {"on_each_member's_sign": {"agree": 3, "disagree": 0}, "on_each_pair's_order": {"agree": 3, "disagree": 0}, "mean_difference": -0.4, "mean_absolute_difference_as_percent_of_the_mean_size": 2.1, "mean_absolute_difference_in_changes_between_members_as_percent_of_their_mean_size": 10.0}}}]}